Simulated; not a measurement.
{"formula": "Ca2ScSbO6", "space_group": "P2_1/c", "property": "electronic permittivity and Born charges", "method": {"name": "HSE06 perturbation theory, with the ions held, on the structure from r²SCAN", "program": "dft", "known_error": "In our tests of HSE06 on 19 crystals without moments, the electronic permittivity was typically 2% from the measured one, and at worst 35% too low."}, "notes": ["Those differ slightly, which adds to the error of any difference between the runs, and can by itself fail a check.", "The indices and the reflectance, at normal incidence, hold well below the gap and above the vibrations, and the polarisability is by Clausius and Mossotti's relation. A single permittivity is a mean over directions, and the single index and the reflectance follow from the mean electronic permittivity. The principal indices are listed lowest first, and the birefringence is their spread.", "Tensors have x along a and y in the plane of a and b, and a Born tensor is that of the atom at its site's listed position, with a row for each direction of the field. An element's sites are numbered in the structure's order.", "The structure's stability wasn't tested in HSE06.", "The values leave out spin–orbit coupling.", "The remaining notes are on the crystal's structure and ground state.", "The gap in r²SCAN is typically 20 to 30% too narrow, by our tests."], "caution": "Some of these results are doubtful; see the notes after them.", "values": {"electronic_permittivity": 3.68, "refractive_index": 1.92, "principal_refractive_indices": [1.913, 1.92, 1.923], "birefringence": 0.01, "reflectance_below_the_gap": 0.099, "electronic_polarisability_Å3_per_formula_unit": 13.7, "electronic_permittivity_tensor": [[3.69, 0, 0], [0, 3.7, 0], [0, 0, 3.66]], "born_charges_e": [{"site": "Ca", "mean": 2.41, "tensor": [[2.45, -0.1, -0.02], [-0.14, 2.41, 0.01], [0.01, 0.03, 2.37]]}, {"site": "Sc", "mean": 4.09, "tensor": [[4.06, -0.29, 0.42], [0.2, 4.15, 0.07], [-0.32, 0.18, 4.07]]}, {"site": "Sb", "mean": 4.91, "tensor": [[4.87, -0.23, -0.34], [0.15, 4.96, -0.04], [0.24, -0.11, 4.9]]}, {"site": "O1", "mean": -2.3, "tensor": [[-1.94, -0.06, -0.01], [-0.14, -1.75, 0.01], [0.02, -0.02, -3.21]]}, {"site": "O2", "mean": -2.31, "tensor": [[-2.49, 0.7, -0.02], [0.69, -2.61, 0.09], [-0.01, 0.06, -1.82]]}, {"site": "O3", "mean": -2.3, "tensor": [[-2.48, -0.68, 0.02], [-0.72, -2.6, 0.07], [0.02, 0.09, -1.81]]}]}, "structure": {"cell": {"a": 5.49, "b": 5.643, "c": 9.582, "beta": 124.96}, "sites": [["Ca", "4e", 0.2624, 0.05, 0.7497], ["Sc", "2a", 0, 0, 0], ["Sb", "2d", 0.5, 0, 0.5], ["O", "4e", 0.1615, 0.0329, 0.2574], ["O", "4e", 0.2583, 0.6974, 0.049], ["O", "4e", 0.3582, 0.211, 0.0519]], "relaxed_in": "r²SCAN", "starting_structure": "a calculated one from the Materials Project"}, "ground_state": {"method": "r²SCAN", "program": "dft", "energy_above_hull_meV_per_atom": 0, "magnetic_order": "none"}, "notes_on_the_results": {"notes": ["The field's k-mesh was a little too coarse. So HSE06's response is corrected by two thirds of the change that r²SCAN shows from that mesh to a converged one, since HSE06's electronic permittivity changed by about that share in our tests. Uncorrected, the mean electronic permittivity is 3.66."]}, "run_times": {"this_property": ["HSE06 single point (20 atoms, 12 k-points): 13 s on 16 vCPUs (AMD EPYC).", "HSE06 DFPT permittivity and Born charges with their ground state (20 atoms, 12 k-points): 6.5 min on 16 vCPUs (AMD EPYC).", "r²SCAN DFPT permittivity and Born charges with their ground state (20 atoms, 12 k-points): 32 s on 16 vCPUs (AMD EPYC).", "r²SCAN DFPT permittivity and Born charges with their ground state (20 atoms, 36 k-points, further k-points of its own for the field's response): 17 s on 16 vCPUs (AMD EPYC).", "Together these used 2.0 vCPU-hours."]}}